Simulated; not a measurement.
{"formula": "CsCaCl3", "space_group": "Pm-3m", "property": "relaxed structure and ground state", "method": {"name": "r²SCANh", "program": "dft", "in_general": "The crystal is relaxed with density functional theory in a plane-wave PAW code, using r²SCANh, a hybrid of r²SCAN with a tenth of exact exchange, with spin. DFT starts from a learned potential's guess (PET-MAD or PET-OMat) where that lies near the starting structure, and from the starting structure too where the guess goes far. A few collinear magnetic orders are tried wherever a moment survives, and the relaxation keeps the starting symmetry unless such an order lowers it. All this is at 0 K, for perfectly ordered crystals, without zero-point energy, spin–orbit coupling, a Hubbard U or long-range dispersion forces. Here r²SCAN relaxes each crystal first and searches its magnetic orders. r²SCANh then relaxes it again on a coarser k-mesh, and its energy is corrected to the usual mesh by the change that r²SCAN shows between the two. That leaves an error of about 2 meV per atom in an insulator, and up to 20 in a metal. Where both functionals give a crystal no moments and a gap of over 0.15 eV, and r²SCAN shows that the coarser mesh displaces its structure, that is corrected in the same way."}, "values": {"volume_Å3_per_atom": 31.62, "density_g_per_cm3": 2.93, "formation_energy_eV_per_atom": -2.639, "band_gap_eV": 6.87, "least_direct_gap_eV": 7.09, "magnetic_order": "none"}, "structure": {"cell": {"a": 5.407}, "sites": [["Cs", "1a", 0, 0, 0], ["Ca", "1b", 0.5, 0.5, 0.5], ["Cl", "3c", 0, 0.5, 0.5]], "relaxed_in": "r²SCANh", "starting_structure": "the ideal cubic perovskite, at the Materials Project's calculated volume", "before_relaxation": {"space_group": "Pm-3m", "cell": {"a": 5.418}, "sites": [["Cs", "1a", 0, 0, 0], ["Ca", "1b", 0.5, 0.5, 0.5], ["Cl", "3c", 0, 0.5, 0.5]]}}, "notes_on_the_results": {"notes": ["Relaxed CsCaCl₃: space group Pm-3m, 5 atoms in the primitive cell, 31.62 Å³ per atom, 2.93 g/cm³", "Neighbours: Cs has 12 Cl at 3.82 Å [CsCl₁₂ cuboctahedron]. Ca has 6 Cl at 2.70 Å [CaCl₆ octahedron]. Cl has 2 Ca at 2.70 Å (180° apart) and 4 Cs at 3.82 Å.", "Formation energy: −2.639 eV per atom, from bcc Cs (space group Im-3m), fcc Ca (space group Fm-3m) and Cl₂ molecules.", "Magnetism: no moments.", "r²SCAN had relaxed the crystal to 31.62 Å³ per atom.", "Band gap (r²SCANh): 6.87 eV, indirect, from R to Γ. The least direct gap is 7.09 eV, at Γ. On this structure r²SCAN's gap is 6.14 eV, and its least direct gap is 6.36 eV."]}, "run_times": {"this_calculation": ["The learned potential PET-MAD, first guess at the structure, which DFT may not use (5 atoms): 10 s on 4 vCPUs (AMD EPYC).", "r²SCAN single point, 3 runs (5 atoms): from 5 s (54 k-points, spin-polarised) to 9 s (256 k-points) on 4 vCPUs, summing to 19 s.", "r²SCAN relaxation (5 atoms, 54 k-points, 3 steps): 9 s on 4 vCPUs (AMD EPYC).", "r²SCANh relaxation (5 atoms, 3×3×3 k-mesh, 2 steps): 10 s on 16 vCPUs (AMD EPYC).", "r²SCAN single point with band energies, 2 runs (5 atoms, 54 k-points): 4 s (bands at 10 k-points) and 9 s (bands at 36 k-points) on 4 vCPUs.", "r²SCANh single point (5 atoms, 32 k-points): 14 s on 16 vCPUs (Intel Xeon).", "Together these used 9.8 vCPU-minutes."]}}